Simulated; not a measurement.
{"title": "Diffusion of Ni through NbC, by Nb vacancies", "series": ["Guests in NbC, on the Nb site", "Ni in conducting carbides, on a metal's site"], "method": "Plane-wave PAW DFT in our DFT code, in a neutral periodic cell of the ideal crystal, of fixed size, at 0 K, with no zero-point energy or spin–orbit coupling. The learned potential PET-OMat-S 1.0 proposed starting structures, and gives none of the values. r²SCAN relaxed them with quicker settings: a 2×2×2 k-mesh, a smearing of 0.2 eV, coarser grids, larger cores for a host's late metals, and plane waves that fade out around 390 eV. r²SCAN's energies are single points at those structures, on a 5×5×5 mesh (interpolated from a coarser one) with that cutoff at 510 eV and a search for lower electronic and magnetic states, and are extrapolated from a smearing of 0.1 eV to none. PBEsol, RPBE and optB86b-vdW gave single points on the coarse mesh, with spin only where r²SCAN has moments and with those structures stretched to each one's own lattice, and take r²SCAN's correction for the mesh. ", "search": "The potential found 28 forms and tried 128 paths between them. r²SCAN then made 23 relaxations, screened the saddles that could matter by single points, and made 7 climbing-image elastic bands, from bent starts. No saddle's vibrations were calculated. The search allows one vacancy, within 5.8 Å of the guest, and at most one host atom on a wrong site, so it leaves out clusters of vacancies. This is diffusion through the perfect lattice, while in a real film grain boundaries are often much faster.", "definitions": "The migration barrier is the highest saddle of the lowest path found on which the guest can travel without end, over the defect's lowest form. The pair has to travel as a whole, so the vacancy must also get round the guest, or leave it and come back. A binding energy is positive where the two attract. The activation energies are the highest saddle over the lone guest on its site, with and without the cost of making the vacancy, and hold at low temperature while few guests are paired. But where a vacancy costs less than the binding energy, most guests on these sites are paired in equilibrium, so the one with equilibrium vacancies counts from the pair, and equals the migration barrier. Clusters aren't allowed for. A guest that prefers another sort of site has to pay that difference too. A removed host atom goes to a reservoir at either of two limits. Each is where the host meets that pure element (body-centred cubic Nb; diamond) or, if that comes first, where the other element's vacancies cost nothing. Each method has its own limits, which are named as in r²SCAN. These are outer bounds, which ignore antisites, the host's other compounds and any that the guest would form. A relaxation volume is by how much the defect would swell a free crystal, and directions are on the conventional cell's three axes.", "known_errors": "Against measurements, the main method's activation energies with equilibrium vacancies, taken at a pure element's chemical potential or midway between the two and not at these records' narrower limits, were 51% off on average (2.25 eV, and at worst 101% too high, for Mo in MoSi₂) for 10 cases in TiC, ZrC, NbC, NiAl, MoSi₂, TiSi₂, CoSi₂ and TiN, and 9 were too high. That misses our mark for the values. The other functionals erred alike. The cell's size and the search's limits explain a part. The rest, which wasn't tested, is probably that real samples are off stoichiometry, and diffuse by clusters of defects or along boundaries. So diffusion in a real film may be many decades faster. The barrier wasn't checked apart from the other terms. In tests, a final mesh 1.6 times as dense moved 9 barriers by 0.01 eV on average (0.4% of their size, and 0.03 eV at most), and 21 vacancies' formation energies by 0.03 eV on average (1.4% of their size, and 0.13 eV at most). Cells of twice the size moved 14 barriers by 0.09 eV on average (3.0% of their size, and 0.39 eV at most), and 12 vacancies' formation energies by 0.07 eV on average (2.3% of their size, and 0.29 eV at most). VASP in our DFT code's place moved 7 barriers by 0.01 eV on average (0.3% of their size, and 0.02 eV at most), and 4 vacancies' formation energies by 0.01 eV on average (0.3% of their size, and 0.02 eV at most). The search can miss a lower path or form. Of 53 routes that a test searched again, twice as hard and with other potentials, 4 ended with a saddle or a resting form over 0.1 eV lower, and 2 with one that much higher, by up to 23% of the barrier. Binding energies are less sure in proportion. The denser mesh moved 7 of them by 0.03 eV on average (9% of their size, and 0.06 eV at most), and the larger cells moved 10 by 0.04 eV (10%, and 0.14 eV at most).", "doubts": ["Some of these results are doubtful; see the notes after them."], "host": {"name": "NbC", "structure": "rock salt", "space_group": "Fm-3m (225)", "r²SCAN lattice constants, Å": [4.482, 4.482, 4.482], "r²SCAN bulk modulus, GPa": 311, "supercell": "128 sites, at least 12.68 Å from their images", "formation energy, eV per atom": {"r²SCAN": -0.69, "PBEsol": -0.63, "RPBE": -0.61, "optB86b-vdW": -0.65}, "r²SCAN mean Bader charges, e": {"Nb": 1.85, "C": -1.85}, "r²SCAN chemical potentials, in eV from the pure elements'": {"Nb-rich (where C vacancies cost nothing)": {"Nb": -1.32, "C": -0.06}, "C-rich": {"Nb": -1.38, "C": 0.0}}}, "values": {"migration barrier, eV": {"r²SCAN": 3.72, "PBEsol": 3.85, "RPBE": 3.48, "optB86b-vdW": 3.73}, "vacancy's formation energy, eV": {"against pure Nb": {"r²SCAN": 4.43, "PBEsol": 4.94, "RPBE": 4.22, "optB86b-vdW": 4.68}, "Nb-rich (where C vacancies cost nothing)": {"r²SCAN": 3.11, "optB86b-vdW": 3.5}, "C-rich": {"r²SCAN": 3.04, "optB86b-vdW": 3.38}}, "activation energy with equilibrium vacancies, eV": {"Nb-rich (where C vacancies cost nothing)": {"r²SCAN": 6.67, "optB86b-vdW": 7.26}, "C-rich": {"r²SCAN": 6.61, "optB86b-vdW": 7.13}}, "activation energy at a fixed concentration of vacancies, eV": {"r²SCAN": 3.56, "PBEsol": 3.89, "RPBE": 3.54, "optB86b-vdW": 3.76}, "the path's highest hop that moves the guest": {"in which": "the guest moves 1.52 Å", "its top over the lowest pair, eV": {"r²SCAN": 0.67, "PBEsol": 0.56, "RPBE": 0.47, "optB86b-vdW": 0.54}}, "directions": "That barrier is for travel in all three dimensions."}, "rates": {"about": "Each is log₁₀ of a rate in s⁻¹, as ν exp(−E/kT) with that functional's energy. ν is 4.3 THz, the frequency in a sine-shaped well of the limiting hop's r²SCAN height, length and mass. That leaves out the entropy and the number of equivalent hops, which can add two or more decades, and an error of 0.1 eV is 0.75 decades at 400 °C.", "one pair's passages over the highest saddle": {"100 °C": {"r²SCAN": -37.6, "PBEsol": -39.3, "RPBE": -34.4, "optB86b-vdW": -37.7}, "400 °C": {"r²SCAN": -15.2, "PBEsol": -16.2, "RPBE": -13.4, "optB86b-vdW": -15.3}, "800 °C": {"r²SCAN": -4.8, "PBEsol": -5.4, "RPBE": -3.7, "optB86b-vdW": -4.9}}}, "the lowest form, in r²SCAN": {"form": "The guest is on a site of Nb, 0.04 Å from its centre. Empty site: Nb (4.4 Å from the guest).", "guest's nearest atoms' distances, Å": {"C": [2.14, 2.23, 2.24, 2.25, 2.26, 2.26]}, "guest's Bader charge, e": 0.82, "guest's Bader volume, Å³": 9.2, "guest's moment, μB": 1.13, "relaxation volume, Å³": -5.6, "guest's moment in the other methods, μB": {"PBEsol": 0.0, "RPBE": 0.55, "optB86b-vdW": 0.0}, "atoms around the guest (x y z from it, Å)": "C 2.14 -0.01 -0.01; C -0.04 -0.01 2.23; C -0.04 2.24 -0.01; C -0.04 -2.25 -0.01; C -0.04 -0.01 -2.26; C -2.26 -0.01 -0.01; Nb 2.24 -0.01 2.15; Nb 2.25 2.15 -0.01; Nb 2.24 -2.18 -0.02; Nb -0.04 2.21 2.21; Nb 2.24 -0.02 -2.18; Nb -0.03 -2.23 2.21; Nb -0.03 2.21 -2.23; Nb -2.26 0.00 2.19; Nb -2.27 2.19 0.00; Nb -0.03 -2.23 -2.23; Nb -2.26 -2.22 -0.02; Nb -2.26 -0.01 -2.22"}, "the highest saddle, in r²SCAN": {"on a hop in which": "an atom of Nb moves 3.03 Å", "that atom's nearest atoms' distances, Å": {"C": [1.95, 2.07, 2.14, 2.14]}, "guest's nearest atoms' distances, Å": {"C": [1.89, 2.01, 2.02]}, "guest's Bader charge, e": 0.4, "guest's Bader volume, Å³": 9.9, "guest's moment, μB": 0.0, "relaxation volume, Å³": 2.6, "atoms around the guest (x y z from it, Å)": "C 0.33 -1.83 0.33; C -1.92 0.51 0.32; C 0.32 0.51 -1.92; C 0.43 0.52 2.55; C 2.55 0.52 0.43; Nb -1.95 -1.77 0.34; Nb 0.34 -1.77 -1.95; Nb -1.87 0.49 -1.88; Nb 1.28 2.02 1.27; C 0.09 3.01 0.09; Nb 0.32 -1.72 2.57; Nb 2.57 -1.73 0.32; Nb -1.86 0.59 2.50; Nb 2.50 0.59 -1.86; C -1.91 -1.75 -1.92; Nb -1.94 2.75 0.35; Nb 0.35 2.75 -1.94"}, "path": {"about": "Energies here are r²SCAN's with the quicker settings, over form A, which is the lowest with the final ones. These hops can be repeated without end, and each round advances the guest by 1.58 Å along [1 1 0] on average.", "forms": {"A": {"energy, eV": 0.0, "form": "The guest is on a site of Nb, 0.04 Å from its centre. Empty site: Nb (4.4 Å from the guest)."}, "B": {"energy, eV": 0.28, "form": "The guest lies off the sites, 0.83 Å from the nearest. Empty sites: Nb (0.8 Å from the guest), Nb (2.3 Å from the guest)."}}, "hops": [{"from": "B", "to": "B", "in which": "an atom of Nb moves 3.03 Å", "top, eV": 3.57}, {"from": "B", "to": "B", "in which": "the guest moves 1.52 Å", "top, eV": 0.6}]}, "notes_on_the_results": {"doubts": ["In PBEsol and RPBE, unlike r²SCAN, this ideal crystal would gain by forming vacancies or its elements at any chemical potentials, so they have no values at the limits. In PBEsol that may come only from a slight distortion of the perfect supercell.", "The search stopped with hops still untried that might give a lower path."]}, "run_times": ["r²SCAN relaxation of the perfect supercell, in our DFT code (128 atoms): 99 s on 16 vCPUs (AMD EPYC).", "r²SCAN single points at the full cutoff, on the fine mesh with a search for lower electronic states, and on the coarse mesh, in our DFT code, 6 runs (127 to 128 atoms): 605 to 961 s each on 16 vCPUs (AMD EPYC, Intel Xeon).", "single points in PBEsol, RPBE, optB86b-vdW, in our DFT code, 4 runs (127 to 128 atoms): 147 to 6,921 s each on 8 vCPUs (AMD EPYC, Intel Xeon).", "relaxations of a reference crystal or molecule in each functional, in our DFT code, 8 runs (1 to 8 atoms): 5 to 32 s each on 8 vCPUs (AMD EPYC, Intel Xeon).", "a search for forms and paths with the learned potential PET-OMat-S 1.0, which only proposes structures (127 atoms): 3,326 s on 8 vCPUs (AMD EPYC).", "a stretch of the search for the lowest path, which is many r²SCAN relaxations and elastic bands, in our DFT code, 6 runs (127 atoms): 10 to 6,950 s each on 16 vCPUs (Intel Xeon).", "single points in HSE06, in our DFT code (127 atoms): 86 s on one H100.", "a search for single sites' forms with the learned potential PET-OMat-S 1.0, which only proposes structures, 2 runs (127 to 128 atoms): 128 to 439 s each on 4 vCPUs (AMD EPYC).", "r²SCAN relaxations of one site, in our DFT code, 2 runs (127 to 128 atoms): 807 to 1,594 s each on 8 vCPUs (AMD EPYC, Intel Xeon)."]}